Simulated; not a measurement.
{"property": "adsorption energy", "adsorbate": "HfF4", "adsorbate_name": "hafnium tetrafluoride", "adsorbate_formula": "F4Hf", "surface": "bare α-MoO₃(010)", "series": ["Adsorption of compounds of Hf on bare α-MoO₃(010), changing the ligands", "Adsorption of HfF4 on bare oxides, changing the oxide"], "definition": "The energy of the slab with one adsorbate, less those of the relaxed clean slab and the free adsorbate, so that a negative one means binding. It has no zero-point, thermal or spin–orbit term.", "method": "Plane-wave PAW DFT, with a dipole correction and Gaussian smearing of 0.01 eV, extrapolated to none. r²SCAN+rVV10 relaxed the slabs at a cutoff of 570 eV with a shifted 2×2 mesh. rev-vdW-DF2, RPBE-D3, HSE06-D3 and ωB97M-V are self-consistent single points on those structures, at 510 eV (570 for ωB97M-V). D3 is the dftd3 library's, with zero damping for RPBE and Becke–Johnson damping for HSE06. The free adsorbate is in a box, at Γ. The DFT code's cutoffs are the middle of a smooth edge, and its single points have its search for lower electronic states. The slab's runs have no spin, and that with the adsorbate was tested for a magnetic state.", "slab": "The slab was cut from the bulk crystal, with one double layer of octahedra, of which the lower Mo and two in three of their O are held. Its cell has 54 O and 18 Mo, and one adsorbate on one side, which is 0.77 per nm².", "search": "The learned potential PET-MAD with D3 and another learned potential proposed poses from 208 starts and 48 further moves. DFT took a few steps in 10 trials, and went on to relax 4. The search was for the whole molecule, and didn't look for its reactions, whose products may lie much lower. Starts were put in contact, so a barrier may lie between the gas and a structure here.", "known_errors": "Against 25 measured energies of small molecules on bare MgO, TiO₂ and ZnO, r²SCAN+rVV10 passed our check. It missed them by 0.12 eV on average (20% of their mean), always binding too strongly, and changes between like cases by 0.08 eV (23%). The other methods' errors in the energies were 9% in rev-vdW-DF2, 17% in RPBE-D3, 24% in HSE06-D3 and 19% in ωB97M-V. None of those adsorbates had F or Hf, so this case counts as unchecked. In 76 adsorptions of molecules on silicon and, less often, its oxide and nitride, mostly weak ones, the mean differences from our values corrected to CCSD(T) were 8% (0.05 eV) for r²SCAN+rVV10, 10% for rev-vdW-DF2, 12% for ωB97M-V, 15% for RPBE-D3 and 17% for HSE06-D3. In 70 random cases, two searches that were at least as thorough as this one differed by over 0.05 eV in five (by up to 1.2 eV, or about 50%), and in a sixth only one of them found a minimum with the molecule whole. So a lower structure is missed in a few per cent or more. In 25 cases, 1.3 to 2 times the area moved the energy by 0.02 eV on average (1%), and 0.19 at most. In 27 cases on nine crystalline faces, a slab half as thick again moved it by 0.01 eV on average (1%) and 0.08 at most, but on rutile TiO₂(110) the thickness moved it by up to 0.3 eV (12%).", "notes": ["The face's indices are those of the setting Pbnm. The slab is one sheet, which is too thin for a step that removes Mo."], "adsorption_energy_eV": {"r²SCAN+rVV10": -0.92, "rev-vdW-DF2": -0.56, "RPBE-D3": -0.35, "HSE06-D3": -0.7, "ωB97M-V": -0.84}, "agreement": "The 5 functionals agree on the sign. They span 0.57 eV, or 62% of r²SCAN+rVV10's value.", "log10_of_the_desorption_rate_per_s": {"about": "Only an estimate, which takes the binding energy for the barrier. Its prefactor of 1e16 per second is assumed, and could be off by two or three powers of ten. Each 0.1 eV of error in the energy is about another, and r²SCAN+rVV10 mostly binds too strongly, so the true rate is probably higher, and may lie outside the range. A reaction may come first.", "150 °C": {"r²SCAN+rVV10": 5, "range_over_the_functionals": [5, 12]}, "300 °C": {"r²SCAN+rVV10": 8, "range_over_the_functionals": [8, 13]}}, "in_r²SCAN+rVV10": {"geometry": {"about": "A bond here is a distance within 0.4 Å of the sum of two covalent radii, or 0.3 Å with H.", "binding": "Its Hf is bonded to 2 O of the surface.", "bonds_to_the_surface": {"adsorbate Hf (which had bonds to 4 F) to surface O (which had bonds to 1 Mo)": {"ang": [2.47, 2.52], "bond_index_ICOBI": [0.18, 0.15]}}, "height_of_its_lowest_F_over_the_outermost_O_ang": 0.65, "its_most_changed_bonds_free_and_adsorbed_ang": {"Hf–F": [[1.886, 1.931], [1.886, 1.931], [1.886, 1.886], [1.886, 1.886]]}, "largest_move_in_the_slab_but_for_H_ang": {"O": 0.07}, "shortest_distance_to_its_periodic_images_ang": 7.63}, "parts_of_the_energy_eV": {"straining_the_slab": 0.08, "straining_the_adsorbate": 0.16, "joining_the_two_in_those_shapes": -1.16}, "rVV10's_term_within_the_whole_eV": -0.32, "bader_charges_e": {"net_on_the_adsorbate's_atoms": -0.03, "at_its_closest_bonds_before_and_after": {"adsorbate Hf (which had bonds to 4 F)": [2.78, 2.8], "surface O (which had bonds to 1 Mo)": [-0.7, -0.81]}}, "dipole_of_the_free_adsorbate_debye": 0.01, "shift_of_the_vacuum_level_on_adsorption_eV": 0.6, "vibrations": {"about": "Harmonic and unscaled. The slab is fixed but for atoms bonded to the adsorbate (unless 6.5 or more times as heavy as their partner), so some modes are partly the slab's. The zero-point change is with all of it fixed. The adsorbed list has only modes with over 12% of their kinetic energy on the adsorbate, so it may lack the Hf–O stretching against the surface, in which mostly the slab's lighter atom moves. Modes against the surface are rough, and those under 100 cm⁻¹ aren't listed.", "free_per_cm": [682, 663, 661, 661, 173, 173, 164, 163, 163], "adsorbed_per_cm": [669, 644, 600, 585, 278, 198, 176, 175, 174, 161, 105], "change_of_zero_point_energy_on_adsorption_eV": 0.02}, "other_relaxed_structures": [{"binding": "Its Hf is bonded to 2 O of the surface.", "closest_bonds": ["adsorbate Hf (which had bonds to 4 F) to surface O (which had bonds to 1 Mo), 2.50 Å", "adsorbate Hf (which had bonds to 4 F) to surface O (which had bonds to 1 Mo), 2.50 Å"], "energy_from_the_same_zero_eV": -0.81}], "structure": {"about": "In Å, from the slab's nearest atom, with z along the outward normal.", "cell_ang": [[11.036, 0.0, 0.0], [0.0, 11.71, 0.0], [0.0, 0.0, 27.0]], "adsorbate": ["Hf 0.00 -1.90 1.59", "F 0.00 -3.33 2.82", "F 0.00 -0.45 2.79", "F -1.70 -1.93 0.67", "F 1.70 -1.93 0.68"], "nearest_atoms_of_the_slab": ["O 0.00 0.00 0.00", "O 0.00 -3.88 0.02", "O -3.74 -3.90 0.02", "O 3.74 -3.90 0.02", "O -3.72 0.08 0.04", "O 3.72 0.08 0.04", "O 0.00 -1.99 -1.87", "O -3.68 -1.97 -1.83", "O 3.68 -1.97 -1.83", "O 1.83 -0.10 -2.17", "O -1.83 -0.10 -2.17", "Mo 0.00 -3.72 -1.66", "Mo -3.68 -3.71 -1.63", "Mo 3.69 -3.71 -1.63", "O -1.84 -4.01 -2.17", "O 1.84 -4.01 -2.17", "Mo 0.00 0.20 -1.68", "Mo 3.68 0.19 -1.62", "Mo -3.68 0.19 -1.62"]}}, "orbital_levels_from_the_vacuum_eV": {"about": "A thin slab's edges differ from a thick crystal's, and may be those of either face. An empty level within 1.2 eV of the vacuum is left out.", "r²SCAN+rVV10": {"clean_slab_over_the_whole_zone": {"highest_filled": -8.9, "lowest_empty": -6.58}, "free_adsorbate": {"highest_filled": -10.6, "lowest_empty": -1.22}, "clean_slab_on_the_mesh": {"highest_filled": -9.01, "lowest_empty": -6.4}, "with_the_adsorbate_on_the_mesh": {"highest_filled": -9.61, "lowest_empty": -6.99, "shares_of_those_on_the_adsorbate": [0.0, 0.0]}}, "HSE06": {"clean_slab_over_the_whole_zone": {"highest_filled": -9.62, "lowest_empty": -6.35}, "free_adsorbate": {"highest_filled": -11.78, "lowest_empty": -1.29}, "clean_slab_on_the_mesh": {"highest_filled": -9.74, "lowest_empty": -6.15}, "with_the_adsorbate_on_the_mesh": {"highest_filled": -10.37, "lowest_empty": -6.78, "shares_of_those_on_the_adsorbate": [0.0, 0.0]}}}, "runs_below": "They are those on the slab with its adsorbate, and any that ran out of memory. The references' had like inputs, and are left out with their warnings. The first steps were stopped after six on purpose, which the DFT code can call a failure.", "run_times": ["relaxations with a learned potential, and not DFT (77 atoms): 26 s on one shared H100.", "search for poses with the learned potential PET-MAD-S 1.6.0 and D3 (77 atoms): 1,012 s on 16 vCPUs (AMD EPYC).", "r²SCAN+rVV10 first steps from several poses in the DFT code, 3 runs (77 atoms): 403 to 833 s each on 8 vCPUs (AMD EPYC, Intel Xeon).", "r²SCAN+rVV10 relaxation, 2 runs (77 atoms): 232 to 456 s each on 8 vCPUs (AMD EPYC).", "r²SCAN+rVV10 forces at displaced structures, for vibrations, in the DFT code (77 atoms): 2,559 s on 8 vCPUs (Intel Xeon).", "r²SCAN+rVV10 single point, 2 runs (77 atoms): 523 to 1,046 s each on 8 vCPUs (AMD EPYC, Intel Xeon).", "rev-vdW-DF2 and RPBE single points (77 atoms): 54 s on 8 vCPUs (AMD EPYC).", "run in the DFT code that needed more memory, 2 runs: 1,198 to 3,487 s each on 8 vCPUs (Intel Xeon).", "HSE06 single point (77 atoms): 1,181 s on 16 vCPUs (Intel Xeon).", "ωB97M-V single point (77 atoms): 1,477 s on 16 vCPUs (AMD EPYC)."]}